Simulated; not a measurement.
{"formula": "Ba2InTaS6", "space_group": "P2_1/c", "property": "Bader charges", "method": {"name": "r²SCAN+rVV10, with Bader's analysis of the density", "program": "our DFT code", "known_error": "In our tests on over 100 crystals, our DFT code's and VASP's mean charges of an element differed by 0.01 e in the median, and by about 0.3 e at most, in perchlorates, where our DFT code's match a calculation with all the electrons."}, "notes": ["A Bader charge is not an oxidation state: in a salt it's usually smaller, and in an alloy it also counts how the atoms share the space.", "Our own script averages the atoms' charges, and gives any maximum of the density on a bond between two like atoms of a non-metal or metalloid to those atoms.", "The values leave out spin–orbit coupling.", "The remaining notes are on the crystal's structure and ground state.", "The gap in r²SCAN+rVV10 is typically 20 to 30% too narrow, by our tests."], "structure": {"cell": {"a": 6.936, "b": 7.019, "c": 12.107, "beta": 124.91}, "sites": [["Ba", "4e", 0.2619, 0.0559, 0.749], ["In", "2a", 0, 0, 0], ["Ta", "2d", 0.5, 0, 0.5], ["S", "4e", 0.1921, -0.0018, 0.2591], ["S", "4e", 0.2512, 0.699, 0.0353], ["S", "4e", 0.3359, 0.2128, 0.0335]], "relaxed_in": "r²SCAN+rVV10", "starting_structure": "a calculated one from the Alexandria database"}, "values": {"mean_charges_e": {"Ba": 1.52, "In": 1.48, "Ta": 2.24, "S": -1.13}, "mean_basin_volumes_Å3": {"Ba": 25.6, "In": 14.7, "Ta": 12.0, "S": 27.3}}, "ground_state": {"method": "r²SCAN+rVV10", "program": "our DFT code", "energy_above_hull_meV_per_atom": 69, "magnetic_order": "none"}, "run_times": {"this_property": ["Our DFT code, r²SCAN+rVV10 single point with Bader charges (20 atoms, 90 k-points): 20 s on 16 vCPUs (AMD EPYC)."]}}